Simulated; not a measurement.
{"material": "amorphous Ti₂Y₂O₇ on Si", "family": "amorphous insulators on silicon, germanium and other cubic channels", "design": {"channel": "Si", "host": "Ti", "guest": "Y", "share": 0.5, "nitrogen": 0}, "what": "one cell of amorphous Ti₂Y₂O₇", "formula": "Ti18Y18O63", "method": "Quenched from the melt with the learned potential PET-MAD, which also gave the vibrations, and relaxed with its cell in r²SCAN (our DFT code). The gap with vibrations is from one snapshot, so its difference from the gap at rest is noisy. A gap is at Γ. It passes over one filled level for every 20 anions, and up to as many empty ones that are spread over fewer than ten atoms. The optical permittivity is from r²SCAN in VASP.", "check_against_measurements": {"summary": "This method failed its check, against internal photoemission from one group on 12 channels and photoemission from seven groups on silicon. Between channels, a change in the insulator's conduction edge over the channel's valence edge was 0.68 eV off (root mean square), where 0.5 was allowed and predicting no change gives 0.70. A change of insulator was 0.69 eV off for electrons, against 0.64, and 0.87 for holes, against 0.92. Without silica, both were about twice as far off as predicting no change. Against internal photoemission, the conduction edges of insulators other than silica lay 0.5 eV too low on silicon, on average, and 0.5 eV too high on germanium. Barriers for holes were 0.7 eV too high on average, and Al₂O₃'s and HfO₂'s on silicon 0.9 to 2.3 eV too high. Nine of the alloy channels weren't compared, SiGe among them. The channel's gap, which the barrier for electrons subtracts, is unchecked, as are the density, the permittivity and the bonds.", "properties": {}}, "caveats": ["By our own rule, a cell is partly crystallised if its cations' strongest Bragg peak is over half a perfect crystal's. Glassy ones have 0.15 to 0.4 of it, and some lie between.", "The hybrid's gaps of these glasses can miss those of real films by about 2 eV either way. Silica's is 9.9 eV against a measured 8.9 (Afanas'ev and Stesmans, 2000)."], "quench_ps": 13.8, "partly_crystallised": false, "density_g_cm3": 4.411, "optical_permittivity_zz": 4.347, "gap_ev": {"r2scan": 3.625, "hse06": 4.834, "dielectric_dependent_pbe0": 5.412, "dielectric_dependent_pbe0_with_vibrations": 5.051}, "cations": {"Ti": {"anions_around": 5.389, "median_bond_angstrom": 1.919}, "Y": {"anions_around": 6.944, "median_bond_angstrom": 2.321}}, "largest_force_left_ev_angstrom": 0.015, "structure_from_learned_potential": {"lattice_angstrom": [[11.132, 0.0, 0.0], [0.0, 11.132, 0.0], [0.0, 0.0, 11.132]], "sites_fractional": [["Y", 0.2398, 0.4093, 0.8998], ["Y", 0.497, 0.3201, 0.8023], ["O", 0.1392, 0.6147, 0.2848], ["Ti", 0.6871, 0.4861, 0.6285], ["Ti", 0.173, 0.6117, 0.1283], ["O", 0.1085, 0.843, 0.4671], ["Y", 0.1714, 0.1636, 0.3331], ["Ti", 0.947, 0.1451, 0.159], ["O", 0.0009, 0.7248, 0.6572], ["O", 0.3352, 0.2344, 0.9053], ["Y", 0.003, 0.108, 0.8406], ["O", 0.1655, 0.3556, 0.3383], ["O", 0.3512, 0.1847, 0.2054], ["Ti", 0.5092, 0.7122, 0.2497], ["O", 0.4431, 0.4547, 0.955], ["O", 0.592, 0.3258, 0.621], ["O", 0.0632, 0.4525, 0.6479], ["Y", 0.2792, 0.1052, 0.0383], ["O", 0.7602, 0.1819, 0.4752], ["O", 0.0599, 0.956, 0.9948], ["Ti", 0.3322, 0.6282, 0.6946], ["Y", 0.4466, 0.8692, 0.7613], ["O", 0.0759, 0.3015, 0.8636], ["O", 0.4259, 0.6784, 0.8413], ["O", 0.3662, 0.9641, 0.6129], ["O", 0.9354, 0.4966, 0.3998], ["O", 0.2999, 0.0103, 0.3883], ["O", 0.4107, 0.3746, 0.4149], ["Ti", 0.0399, 0.5836, 0.7387], ["O", 0.2284, 0.4589, 0.0986], ["Y", 0.0122, 0.4281, 0.2322], ["O", 0.8744, 0.9602, 0.2036], ["Ti", 0.789, 0.5595, 0.3515], ["O", 0.9601, 0.1315, 0.3275], ["Ti", 0.0218, 0.8859, 0.6012], ["Y", 0.3791, 0.3948, 0.2257], ["Y", 0.5932, 0.2971, 0.4175], ["Y", 0.0471, 0.6503, 0.4508], ["O", 0.0226, 0.5745, 0.0827], ["Ti", 0.7906, 0.0769, 0.3608], ["O", 0.8879, 0.0906, 0.0124], ["O", 0.3362, 0.4495, 0.7138], ["Y", 0.8439, 0.6034, 0.9967], ["Y", 0.6232, 0.7803, 0.5166], ["Ti", 0.7796, 0.8266, 0.2658], ["Y", 0.2533, 0.4021, 0.5226], ["O", 0.8081, 0.5045, 0.2008], ["O", 0.5057, 0.1188, 0.4512], ["O", 0.8144, 0.3985, 0.6621], ["O", 0.657, 0.6811, 0.3211], ["O", 0.9666, 0.2131, 0.667], ["O", 0.1727, 0.5995, 0.8304], ["O", 0.6175, 0.8707, 0.187], ["O", 0.501, 0.7093, 0.0725], ["O", 0.4036, 0.5975, 0.2601], ["O", 0.4645, 0.8238, 0.3687], ["Y", 0.3044, 0.8115, 0.4932], ["Ti", 0.6402, 0.8236, 0.0229], ["O", 0.688, 0.4728, 0.4513], ["O", 0.5836, 0.3731, 0.2235], ["Y", 0.1381, 0.8165, 0.8678], ["O", 0.6815, 0.4827, 0.0079], ["O", 0.7198, 0.9244, 0.3922], ["O", 0.3653, 0.9416, 0.1412], ["O", 0.6817, 0.7059, 0.9076], ["O", 0.1057, 0.1702, 0.1364], ["O", 0.6614, 0.2274, 0.0342], ["O", 0.081, 0.9606, 0.734], ["O", 0.8279, 0.0401, 0.7823], ["O", 0.2591, 0.7787, 0.7052], ["O", 0.3002, 0.9295, 0.9097], ["O", 0.8079, 0.7677, 0.1065], ["O", 0.5943, 0.5011, 0.7771], ["O", 0.4502, 0.704, 0.5997], ["O", 0.5186, 0.9018, 0.947], ["O", 0.8323, 0.2573, 0.854], ["O", 0.234, 0.74, 0.0415], ["Ti", 0.3755, 0.8339, 0.0257], ["Ti", 0.3601, 0.0905, 0.5158], ["O", 0.6125, 0.1543, 0.8081], ["O", 0.743, 0.9417, 0.9604], ["O", 0.7278, 0.6472, 0.6146], ["O", 0.2417, 0.2024, 0.528], ["Ti", 0.9025, 0.9085, 0.03], ["O", 0.8704, 0.9118, 0.5826], ["Ti", 0.7042, 0.3633, 0.1178], ["Ti", 0.9579, 0.3478, 0.7514], ["Y", 0.7872, 0.8458, 0.7621], ["Ti", 0.5429, 0.5754, 0.9145], ["O", 0.8768, 0.2931, 0.1539], ["O", 0.9309, 0.785, 0.9088], ["O", 0.6203, 0.8845, 0.6776], ["O", 0.6755, 0.1315, 0.2673], ["Ti", 0.734, 0.1348, 0.9186], ["O", 0.2307, 0.6094, 0.544], ["O", 0.8724, 0.7192, 0.3564], ["Y", 0.495, 0.0205, 0.2758], ["Y", 0.7561, 0.1924, 0.6647], ["O", 0.9295, 0.5206, 0.835]]}, "structure_after_r2scan": {"lattice_angstrom": [[11.001, -0.035, 0.456], [-0.035, 10.396, 0.294], [0.456, 0.294, 11.45]], "sites_fractional": [["Y", 0.2226, 0.4093, 0.9138], ["Y", 0.473, 0.2826, 0.7915], ["O", 0.1641, 0.6862, 0.2684], ["Ti", 0.6805, 0.4756, 0.659], ["Ti", 0.1482, 0.624, 0.1296], ["O", 0.0991, 0.914, 0.4621], ["Y", 0.1609, 0.1226, 0.3538], ["Ti", 0.9256, 0.145, 0.146], ["O", 0.9688, 0.7667, 0.6341], ["O", 0.308, 0.2251, 0.9281], ["Y", 0.0173, 0.11, 0.8315], ["O", 0.1795, 0.3452, 0.3198], ["O", 0.3325, 0.1475, 0.2145], ["Ti", 0.4965, 0.6879, 0.2576], ["O", 0.4304, 0.4364, 0.0069], ["O", 0.5887, 0.3303, 0.6271], ["O", 0.0717, 0.4485, 0.6328], ["Y", 0.253, 0.0689, 0.0527], ["O", 0.7438, 0.2227, 0.4649], ["O", 0.0784, 0.9593, 0.9786], ["Ti", 0.3732, 0.6305, 0.7309], ["Y", 0.4766, 0.9496, 0.7636], ["O", 0.0615, 0.3145, 0.856], ["O", 0.4508, 0.6678, 0.8585], ["O", 0.3999, 0.1254, 0.6795], ["O", 0.9525, 0.5212, 0.3866], ["O", 0.323, 0.0135, 0.4348], ["O", 0.3908, 0.3421, 0.4892], ["Ti", 0.0581, 0.6104, 0.6862], ["O", 0.193, 0.4558, 0.1083], ["Y", 0.0049, 0.3889, 0.243], ["O", 0.898, 0.9414, 0.1912], ["Ti", 0.7906, 0.556, 0.3606], ["O", 0.9565, 0.1773, 0.3197], ["Ti", 0.0002, 0.9468, 0.6059], ["Y", 0.3597, 0.364, 0.194], ["Y", 0.5821, 0.3418, 0.4249], ["Y", 0.03, 0.7228, 0.4104], ["O", 0.9887, 0.5835, 0.1251], ["Ti", 0.8064, 0.099, 0.3837], ["O", 0.8885, 0.0831, 0.9993], ["O", 0.3489, 0.4509, 0.7573], ["Y", 0.8584, 0.5753, 0.9882], ["Y", 0.6297, 0.7568, 0.5147], ["Ti", 0.7602, 0.8415, 0.2554], ["Y", 0.2133, 0.4185, 0.4869], ["O", 0.7671, 0.4233, 0.2713], ["O", 0.514, 0.1408, 0.4352], ["O", 0.8171, 0.3888, 0.6508], ["O", 0.6545, 0.6679, 0.2935], ["O", 0.98, 0.2121, 0.66], ["O", 0.1802, 0.6238, 0.7829], ["O", 0.6136, 0.8828, 0.1762], ["O", 0.5069, 0.6838, 0.084], ["O", 0.4169, 0.5427, 0.2919], ["O", 0.4555, 0.8033, 0.375], ["Y", 0.2969, 0.8159, 0.5106], ["Ti", 0.6475, 0.8067, 0.0284], ["O", 0.6798, 0.5217, 0.4831], ["O", 0.5519, 0.3122, 0.2325], ["Y", 0.1635, 0.828, 0.8474], ["O", 0.6841, 0.4646, 0.0445], ["O", 0.6947, 0.9439, 0.3727], ["O", 0.3566, 0.8926, 0.1411], ["O", 0.695, 0.6783, 0.9186], ["O", 0.0929, 0.156, 0.1432], ["O", 0.6443, 0.2028, 0.0303], ["O", 0.1145, 0.9744, 0.7093], ["O", 0.8784, 0.9899, 0.7342], ["O", 0.3237, 0.8165, 0.6986], ["O", 0.3191, 0.9315, 0.9109], ["O", 0.8032, 0.7555, 0.101], ["O", 0.6047, 0.4535, 0.8169], ["O", 0.4585, 0.6526, 0.59], ["O", 0.5341, 0.8906, 0.9446], ["O", 0.8271, 0.232, 0.8344], ["O", 0.2337, 0.7099, 0.006], ["Ti", 0.3854, 0.8066, 0.0138], ["Ti", 0.366, 0.1616, 0.5273], ["O", 0.6166, 0.115, 0.803], ["O", 0.7574, 0.9261, 0.9407], ["O", 0.7214, 0.6498, 0.6543], ["O", 0.1998, 0.2045, 0.518], ["Ti", 0.9112, 0.8945, 0.0193], ["O", 0.8781, 0.0221, 0.5123], ["Ti", 0.6967, 0.3119, 0.1473], ["Ti", 0.9565, 0.3578, 0.7367], ["Y", 0.7851, 0.7975, 0.7632], ["Ti", 0.5575, 0.5357, 0.952], ["O", 0.8939, 0.3143, 0.1012], ["O", 0.9521, 0.7717, 0.9088], ["O", 0.6343, 0.8873, 0.6571], ["O", 0.7558, 0.1532, 0.2274], ["Ti", 0.7261, 0.1195, 0.9204], ["O", 0.167, 0.6472, 0.5316], ["O", 0.8352, 0.7403, 0.3762], ["Y", 0.4805, 0.0181, 0.293], ["Y", 0.7744, 0.1633, 0.6486], ["O", 0.9354, 0.5445, 0.798]]}, "run_times": ["r²SCAN and HSE06 on the channel's crystal in our DFT code (8 atoms): 26 s on 16 vCPUs (Intel Xeon).", "melt, quench and vibrations of the glass with PET-MAD, 6 runs (99 atoms): 2,020 to 2,360 s each on 4 vCPUs (AMD EPYC).", "r²SCAN relaxation of the glass in our DFT code, 6 runs (99 atoms): 101 to 805 s each on 16 vCPUs (AMD EPYC, Intel Xeon).", "levels of the glass in our DFT code, once with HSE06 and twice with dielectric-dependent PBE0, 6 runs (99 atoms): 215 to 1,195 s each on 16 vCPUs (AMD EPYC, Intel Xeon).", "melt and quench of the insulator on the channel with PET-MAD, 10 runs (214 atoms): 1,303 to 2,255 s each on 16 vCPUs (AMD EPYC).", "r²SCAN relaxation of the stack in our DFT code, 10 runs (214 atoms): 120 to 254 s each on 16 vCPUs (AMD EPYC, Intel Xeon)."]}